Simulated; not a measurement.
{"formula": "CoInGa2", "space_group": "Cmcm", "property": "Bader charges", "method": {"name": "r²SCAN, with Bader's analysis of the density", "program": "our DFT code", "known_error": "In our tests on over 100 crystals, our DFT code's and VASP's mean charges of an element differed by 0.01 e in the median, and by about 0.3 e at most, in perchlorates, where our DFT code's match a calculation with all the electrons."}, "notes": ["A Bader charge is not an oxidation state: in a salt it's usually smaller, and in an alloy it also counts how the atoms share the space.", "Our own script averages the atoms' charges, and gives any maximum of the density on a bond between two like atoms of a non-metal or metalloid to those atoms.", "Electrons between the atoms, as in an electride, count as an atom's unless the density has a maximum there.", "The remaining notes are on the crystal's structure and ground state.", "r²SCAN puts the magnetic metals Cr, Fe and Co too low in energy beside many of their compounds, so one that has been made can seem unstable, most of all where that element is among its competing phases."], "structure": {"cell": {"a": 3.586, "b": 9.134, "c": 7.802}, "sites": [["Co", "4c", 0, 0.2308, 0.25], ["In", "4c", 0, 0.9488, 0.25], ["Ga", "8f", 0, 0.347, 0.5484]], "relaxed_in": "r²SCAN", "starting_structure": "a calculated one from the Alexandria database"}, "values": {"mean_charges_e": {"Co": -0.56, "In": 0.43, "Ga": 0.07}, "mean_basin_volumes_Å3": {"Co": 13.9, "In": 18.6, "Ga": 15.7}}, "ground_state": {"method": "r²SCAN", "program": "our DFT code", "energy_above_hull_meV_per_atom": 97, "magnetic_order": "none"}, "run_times": {"this_property": ["Our DFT code, r²SCAN single point with Bader charges (8 atoms, 800 k-points): 46 s on 4 vCPUs (AMD EPYC)."]}}